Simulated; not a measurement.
{"formula": "Cs3Hf2P5S18", "space_group": "Cc", "property": "effective masses", "method": {"name": "r²SCAN+rVV10 without spin–orbit coupling or phonons, as the bare bands' conductivity masses, averaged over each edge's carriers at 300 K", "program": "The DFT code and BoltzTraP2 26.3.1", "known_error": "We have no test on bands as narrow as its holes', whose masses depend strongly on the functional, and whose real carriers often hop as small polarons, while in our tests the electrons' masses of 12 semiconductors were 8% off HSE06's."}, "notes": ["A carrier's mass is the harmonic mean over directions.", "The distance to the next band is the least at one k-point, among the states within 0.1 eV of the edge.", "A density-of-states mass gives the effective density of states at 300 K, and can lie under the conductivity mass where a band isn't parabolic.", "Values are capped at 50 mₑ. A heavier mass is only rough, and the interpolation's noise can make it far too light.", "Coordinates of k are in the reciprocal axes of the conventional cell.", "The remaining notes are on the crystal's structure and ground state.", "The gap in r²SCAN+rVV10 is typically 20 to 30% too narrow, by our tests."], "values": {"electron_mass_mₑ": 2.5, "electron_masses_by_direction_mₑ": {"along b": 1.6, "along a": 1.8, "normal to the ab plane": "over 50"}, "electron_density_of_states_mass_mₑ": 5.1, "effective_density_of_conduction_states_at_300_K_per_cm3": 2.9e+20, "conduction_bottom_at": "Γ", "distance_to_the_next_conduction_band_eV": 0.0, "hole_mass_mₑ": 9.3, "hole_masses_by_direction_mₑ": {"along b": 5.9, "along a": 6.7, "normal to the ab plane": "over 50"}, "hole_density_of_states_mass_mₑ": 6.1, "effective_density_of_valence_states_at_300_K_per_cm3": 3.8e+20, "valence_top_at": "zone-boundary point k = (0, 1, 0)", "distance_to_the_next_valence_band_eV": 0.0}, "structure": {"cell": {"a": 9.333, "b": 9.864, "c": 34.042, "beta": 94.36}, "sites": [["Cs", "4a", 0, 0.0998, 0], ["Cs", "4a", 0.0085, 0.3945, 0.2047], ["Cs", "4a", 0.4216, 0.1388, 0.8903], ["Hf", "4a", 0.0631, 0.0855, 0.7903], ["Hf", "4a", 0.4558, 0.2942, 0.0994], ["P", "4a", 0.0288, 0.2447, 0.8744], ["P", "4a", 0.0376, 0.1473, 0.6944], ["P", "4a", 0.0935, 0.2763, 0.515], ["P", "4a", 0.1637, 0.4666, 0.0804], ["P", "4a", 0.2397, 0.1919, 0.3097], ["S", "4a", 0.0228, 0.1825, 0.304], ["S", "4a", 0.0342, 0.0416, 0.8652], ["S", "4a", 0.1038, 0.3209, 0.9252], ["S", "4a", 0.118, 0.3164, 0.8258], ["S", "4a", 0.1332, 0.4924, 0.5189], ["S", "4a", 0.1474, 0.2565, 0.7382], ["S", "4a", 0.1586, 0.1126, 0.648], ["S", "4a", 0.1619, 0.2241, 0.4638], ["S", "4a", 0.1664, 0.2634, 0.0872], ["S", "4a", 0.1904, 0.18, 0.5627], ["S", "4a", 0.2964, 0.3568, 0.2789], ["S", "4a", 0.301, 0.2059, 0.3708], ["S", "4a", 0.3181, 0.0117, 0.2909], ["S", "4a", 0.3616, 0.2536, 0.1697], ["S", "4a", 0.3617, 0.462, 0.5997], ["S", "4a", 0.3829, 0.2465, 0.0248], ["S", "4a", 0.4883, 0.4731, 0.7228], ["S", "4a", 0.4997, 0.0397, 0.1102]], "relaxed_in": "r²SCAN+rVV10", "starting_structure": "a measured one from the Crystallography Open Database"}, "ground_state": {"method": "r²SCAN+rVV10", "program": "dft", "energy_above_hull_meV_per_atom": 0, "magnetic_order": "none"}, "notes_on_the_results": {"notes": ["Electrons, whose edge lies at Γ: 1.65 mₑ along b, 1.77 along a and 140 normal to the ab plane, with a harmonic mean of 2.55. Their density-of-states mass, with all bands and valleys, is 5.07 mₑ. At the edge's own wavevector, the next band lies 0.02 eV higher. Among the states within 0.1 eV of the edge, that vertical distance falls to zero.", "Holes, whose edge lies at the zone-boundary point k = (0, 1, 0): 5.87 mₑ along b, 6.67 along a and 310 normal to the ab plane, with a harmonic mean of 9.28. Their density-of-states mass, with all bands and valleys, is 6.11 mₑ. At the edge's own wavevector, the next band lies 0.01 eV lower. Among the states within 0.1 eV of the edge, that vertical distance falls to zero."]}, "run_times": {"this_property": ["r²SCAN+rVV10 single point with band energies, 6 runs (56 atoms, 15 k-points): from 33 s (bands at 9 k-points) to 10 min (bands at 320 k-points) on 16 vCPUs, summing to 30 min.", "BoltzTraP2, band interpolation and Boltzmann transport (56 atoms, 16 bands, 348 irreducible k-points): 8 s on 4 vCPUs (AMD EPYC).", "Together these used 8.1 vCPU-hours."]}}